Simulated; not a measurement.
{"formula": "CaHfO3", "space_group": "Pnma", "property": "shifts of the vibrations at Γ with pressure", "method": {"name": "harmonic modes at Γ, from force constants by perturbation theory in r²SCAN, in cells with 2% less and more volume, with the shape and atoms relaxed", "program": "The DFT code, with our own scripts for the modes and their slopes", "known_error": "In our tests on 14 insulators without moments, half of 62 measured slopes, all under 10 cm⁻¹ per GPa, were met within 0.4, and nine in ten within 1.1."}, "notes": ["A Grüneisen parameter is −d ln ν/d ln V, and a slope is that times the frequency over the bulk modulus, both at zero pressure and 0 K.", "In our tests, two codes' Grüneisen parameters differed by up to 0.15 for lines above 170 cm⁻¹, and mostly by up to 0.4 for those from 90 to 150, and none under 90 was compared. For a line near 90 cm⁻¹ that pressure softens fast, they were −5.9 and −4.4.", "Polar modes are taken at their transverse frequencies.", "The values leave out spin–orbit coupling.", "The remaining notes are on the crystal's structure and ground state.", "The gap in r²SCAN is typically 20 to 30% too narrow, by our tests."], "structure": {"cell": {"a": 5.734, "b": 7.969, "c": 5.555}, "sites": [["Ca", "4c", 0.0503, 0.25, 0.4869], ["Hf", "4a", 0, 0, 0], ["O", "4c", 0.4616, 0.25, 0.604], ["O", "8d", 0.2013, 0.555, 0.6987]], "relaxed_in": "r²SCAN", "starting_structure": "a calculated one from the Materials Project"}, "values": {"highest_mode_slope_cm-1_per_GPa": 4.6, "highest_mode_gruneisen_parameter": 0.99, "least_gruneisen_parameter_of_modes_from_50_cm-1": 0.32, "modes": [{"frequency_cm-1": 86, "symmetry": "Au", "allowed_in": "neither Raman nor infrared", "gruneisen_parameter": 0.5, "slope_cm-1_per_GPa": 0.2, "kinetic_energy_and_motion": "Hf 79%, O 17%"}, {"frequency_cm-1": 88, "symmetry": "B2u", "allowed_in": "infrared", "gruneisen_parameter": 1.7, "slope_cm-1_per_GPa": 0.9, "kinetic_energy_and_motion": "Hf 70%, O 26%"}, {"frequency_cm-1": 112, "symmetry": "Au", "allowed_in": "neither Raman nor infrared", "gruneisen_parameter": 0.8, "slope_cm-1_per_GPa": 0.5, "kinetic_energy_and_motion": "Hf 98%"}, {"frequency_cm-1": 113, "symmetry": "B3u", "allowed_in": "infrared", "gruneisen_parameter": 1.1, "slope_cm-1_per_GPa": 0.7, "kinetic_energy_and_motion": "Hf 58%, Ca 31%"}, {"frequency_cm-1": 119, "symmetry": "B1u", "allowed_in": "infrared", "gruneisen_parameter": 1.3, "slope_cm-1_per_GPa": 0.9, "kinetic_energy_and_motion": "Hf 56%, Ca 37%"}, {"frequency_cm-1": 130, "symmetry": "B2u", "allowed_in": "infrared", "gruneisen_parameter": 2.6, "slope_cm-1_per_GPa": 2.0, "kinetic_energy_and_motion": "Ca 40%, O 33%, Hf 28%"}, {"frequency_cm-1": 143, "symmetry": "Ag", "allowed_in": "Raman", "gruneisen_parameter": 3.2, "slope_cm-1_per_GPa": 2.7, "kinetic_energy_and_motion": "O 71%, Ca 29%"}, {"frequency_cm-1": 165, "symmetry": "Au", "allowed_in": "neither Raman nor infrared", "gruneisen_parameter": 1.9, "slope_cm-1_per_GPa": 1.9, "kinetic_energy_and_motion": "Ca 77%, Hf 17%"}, {"frequency_cm-1": 166, "symmetry": "B3u", "allowed_in": "infrared", "gruneisen_parameter": 1.5, "slope_cm-1_per_GPa": 1.4, "kinetic_energy_and_motion": "Hf 71%, O 25%"}, {"frequency_cm-1": 167, "symmetry": "B3g", "allowed_in": "Raman", "gruneisen_parameter": 3.0, "slope_cm-1_per_GPa": 3.0, "kinetic_energy_and_motion": "Ca 80%, O 20%"}, {"frequency_cm-1": 178, "symmetry": "B1u", "allowed_in": "infrared", "gruneisen_parameter": 1.5, "slope_cm-1_per_GPa": 1.6, "kinetic_energy_and_motion": "Hf 53%, Ca 36%"}, {"frequency_cm-1": 181, "symmetry": "B2u", "allowed_in": "infrared", "gruneisen_parameter": 1.13, "slope_cm-1_per_GPa": 1.2, "kinetic_energy_and_motion": "Hf 74%, O 24%"}, {"frequency_cm-1": 182, "symmetry": "B1g", "allowed_in": "Raman", "gruneisen_parameter": 1.62, "slope_cm-1_per_GPa": 1.7, "kinetic_energy_and_motion": "O 84%, Ca 16%"}, {"frequency_cm-1": 185, "symmetry": "Ag", "allowed_in": "Raman", "gruneisen_parameter": 2.29, "slope_cm-1_per_GPa": 2.5, "kinetic_energy_and_motion": "Ca 93%"}, {"frequency_cm-1": 186, "symmetry": "B1u", "allowed_in": "infrared", "gruneisen_parameter": 1.89, "slope_cm-1_per_GPa": 2.1, "kinetic_energy_and_motion": "O 49%, Hf 34%, Ca 17%"}, {"frequency_cm-1": 189, "symmetry": "Au", "allowed_in": "neither Raman nor infrared", "gruneisen_parameter": 0.86, "slope_cm-1_per_GPa": 1.0, "kinetic_energy_and_motion": "O 59%, Hf 39%"}, {"frequency_cm-1": 192, "symmetry": "B2g", "allowed_in": "Raman", "gruneisen_parameter": 1.81, "slope_cm-1_per_GPa": 2.0, "kinetic_energy_and_motion": "Ca 94%"}, {"frequency_cm-1": 199, "symmetry": "B3u", "allowed_in": "infrared", "gruneisen_parameter": 1.88, "slope_cm-1_per_GPa": 2.2, "kinetic_energy_and_motion": "Ca 69%, Hf 25%"}, {"frequency_cm-1": 214, "symmetry": "B2g", "allowed_in": "Raman", "gruneisen_parameter": 2.48, "slope_cm-1_per_GPa": 3.1, "kinetic_energy_and_motion": "O 51%, Ca 49%"}, {"frequency_cm-1": 216, "symmetry": "Au", "allowed_in": "neither Raman nor infrared", "gruneisen_parameter": 0.32, "slope_cm-1_per_GPa": 0.4, "kinetic_energy_and_motion": "Hf 54%, O 37%"}, {"frequency_cm-1": 230, "symmetry": "B1g", "allowed_in": "Raman", "gruneisen_parameter": 1.18, "slope_cm-1_per_GPa": 1.6, "kinetic_energy_and_motion": "Ca 67%, O 33%"}, {"frequency_cm-1": 240, "symmetry": "B2g", "allowed_in": "Raman", "gruneisen_parameter": 2.63, "slope_cm-1_per_GPa": 3.7, "kinetic_energy_and_motion": "Ca 51%, O 49%"}, {"frequency_cm-1": 243, "symmetry": "B1u", "allowed_in": "infrared", "gruneisen_parameter": 1.05, "slope_cm-1_per_GPa": 1.5, "kinetic_energy_and_motion": "Hf 42%, O 34%, Ca 25%"}, {"frequency_cm-1": 245, "symmetry": "B2u", "allowed_in": "infrared", "gruneisen_parameter": 1.14, "slope_cm-1_per_GPa": 1.6, "kinetic_energy_and_motion": "Hf 47%, Ca 33%, O 20%"}, {"frequency_cm-1": 246, "symmetry": "B3u", "allowed_in": "infrared", "gruneisen_parameter": 2.28, "slope_cm-1_per_GPa": 3.3, "kinetic_energy_and_motion": "O 79%, Ca 17%"}, {"frequency_cm-1": 253, "symmetry": "B3u", "allowed_in": "infrared", "gruneisen_parameter": 1.61, "slope_cm-1_per_GPa": 2.4, "kinetic_energy_and_motion": "O 74%, Hf 25%"}, {"frequency_cm-1": 263, "symmetry": "Ag", "allowed_in": "Raman", "gruneisen_parameter": 2.29, "slope_cm-1_per_GPa": 3.5, "kinetic_energy_and_motion": "Ca 74%, O 26%"}, {"frequency_cm-1": 266, "symmetry": "B1u", "allowed_in": "infrared", "gruneisen_parameter": 2.41, "slope_cm-1_per_GPa": 3.8, "kinetic_energy_and_motion": "O 47%, Ca 40%"}, {"frequency_cm-1": 297, "symmetry": "Ag", "allowed_in": "Raman", "gruneisen_parameter": 1.09, "slope_cm-1_per_GPa": 1.9, "kinetic_energy_and_motion": "O 100%"}, {"frequency_cm-1": 298, "symmetry": "B3u", "allowed_in": "infrared", "gruneisen_parameter": 2.23, "slope_cm-1_per_GPa": 3.9, "kinetic_energy_and_motion": "Ca 58%, Hf 23%, O 20%"}, {"frequency_cm-1": 315, "symmetry": "B3g", "allowed_in": "Raman", "gruneisen_parameter": 0.8, "slope_cm-1_per_GPa": 1.5, "kinetic_energy_and_motion": "O 80%, Ca 20%"}, {"frequency_cm-1": 315, "symmetry": "Au", "allowed_in": "neither Raman nor infrared", "gruneisen_parameter": 2.41, "slope_cm-1_per_GPa": 4.5, "kinetic_energy_and_motion": "O 82%"}, {"frequency_cm-1": 317, "symmetry": "B2u", "allowed_in": "infrared", "gruneisen_parameter": 2.68, "slope_cm-1_per_GPa": 5.0, "kinetic_energy_and_motion": "O 81%"}, {"frequency_cm-1": 331, "symmetry": "B1u", "allowed_in": "infrared", "gruneisen_parameter": 1.54, "slope_cm-1_per_GPa": 3.0, "kinetic_energy_and_motion": "O 66%, Ca 17%, Hf 17%"}, {"frequency_cm-1": 356, "symmetry": "B1u", "allowed_in": "infrared", "gruneisen_parameter": 1.51, "slope_cm-1_per_GPa": 3.2, "kinetic_energy_and_motion": "O 79%, Hf 15%"}, {"frequency_cm-1": 360, "symmetry": "B2g", "allowed_in": "Raman", "gruneisen_parameter": 1.31, "slope_cm-1_per_GPa": 2.8, "kinetic_energy_and_motion": "O 96%"}, {"frequency_cm-1": 365, "symmetry": "Ag", "allowed_in": "Raman", "gruneisen_parameter": 2.31, "slope_cm-1_per_GPa": 5.0, "kinetic_energy_and_motion": "O 97%"}, {"frequency_cm-1": 366, "symmetry": "B1g", "allowed_in": "Raman", "gruneisen_parameter": 2.0, "slope_cm-1_per_GPa": 4.3, "kinetic_energy_and_motion": "O 85%, Ca 15%"}, {"frequency_cm-1": 390, "symmetry": "B3u", "allowed_in": "infrared", "gruneisen_parameter": 1.05, "slope_cm-1_per_GPa": 2.4, "kinetic_energy_and_motion": "O 83%"}, {"frequency_cm-1": 400, "symmetry": "B1u", "allowed_in": "infrared", "gruneisen_parameter": 1.42, "slope_cm-1_per_GPa": 3.3, "kinetic_energy_and_motion": "O 90%"}, {"frequency_cm-1": 432, "symmetry": "B2g", "allowed_in": "Raman", "gruneisen_parameter": 1.05, "slope_cm-1_per_GPa": 2.7, "kinetic_energy_and_motion": "O 98%"}, {"frequency_cm-1": 439, "symmetry": "B3g", "allowed_in": "Raman", "gruneisen_parameter": 1.11, "slope_cm-1_per_GPa": 2.9, "kinetic_energy_and_motion": "O 100%"}, {"frequency_cm-1": 446, "symmetry": "Ag", "allowed_in": "Raman", "gruneisen_parameter": 1.05, "slope_cm-1_per_GPa": 2.8, "kinetic_energy_and_motion": "O 100%"}, {"frequency_cm-1": 468, "symmetry": "B3u", "allowed_in": "infrared", "gruneisen_parameter": 1.08, "slope_cm-1_per_GPa": 3.0, "kinetic_energy_and_motion": "O 86%"}, {"frequency_cm-1": 478, "symmetry": "B2g", "allowed_in": "Raman", "gruneisen_parameter": 1.18, "slope_cm-1_per_GPa": 3.3, "kinetic_energy_and_motion": "O 100%"}, {"frequency_cm-1": 485, "symmetry": "Au", "allowed_in": "neither Raman nor infrared", "gruneisen_parameter": 2.01, "slope_cm-1_per_GPa": 5.8, "kinetic_energy_and_motion": "O 98%; stretches Hf–O"}, {"frequency_cm-1": 496, "symmetry": "B2u", "allowed_in": "infrared", "gruneisen_parameter": 1.66, "slope_cm-1_per_GPa": 4.9, "kinetic_energy_and_motion": "O 99%; stretches Hf–O"}, {"frequency_cm-1": 516, "symmetry": "B3u", "allowed_in": "infrared", "gruneisen_parameter": 1.45, "slope_cm-1_per_GPa": 4.4, "kinetic_energy_and_motion": "O 99%; stretches Hf–O"}, {"frequency_cm-1": 520, "symmetry": "B2u", "allowed_in": "infrared", "gruneisen_parameter": 1.61, "slope_cm-1_per_GPa": 4.9, "kinetic_energy_and_motion": "O 99%; stretches Hf–O"}, {"frequency_cm-1": 523, "symmetry": "Au", "allowed_in": "neither Raman nor infrared", "gruneisen_parameter": 1.63, "slope_cm-1_per_GPa": 5.0, "kinetic_energy_and_motion": "O 99%; stretches Hf–O"}, {"frequency_cm-1": 540, "symmetry": "B1u", "allowed_in": "infrared", "gruneisen_parameter": 1.45, "slope_cm-1_per_GPa": 4.6, "kinetic_energy_and_motion": "O 99%; stretches Hf–O"}, {"frequency_cm-1": 579, "symmetry": "B3g", "allowed_in": "Raman", "gruneisen_parameter": 1.71, "slope_cm-1_per_GPa": 5.8, "kinetic_energy_and_motion": "O 100%; stretches Hf–O"}, {"frequency_cm-1": 584, "symmetry": "B1g", "allowed_in": "Raman", "gruneisen_parameter": 1.6, "slope_cm-1_per_GPa": 5.5, "kinetic_energy_and_motion": "O 100%; stretches Hf–O"}, {"frequency_cm-1": 590, "symmetry": "Ag", "allowed_in": "Raman", "gruneisen_parameter": 1.57, "slope_cm-1_per_GPa": 5.5, "kinetic_energy_and_motion": "O 100%; stretches Hf–O"}, {"frequency_cm-1": 734, "symmetry": "B1g", "allowed_in": "Raman", "gruneisen_parameter": 1.15, "slope_cm-1_per_GPa": 5.0, "kinetic_energy_and_motion": "O 98%; stretches Hf–O"}, {"frequency_cm-1": 773, "symmetry": "B2g", "allowed_in": "Raman", "gruneisen_parameter": 0.99, "slope_cm-1_per_GPa": 4.5, "kinetic_energy_and_motion": "O 100%; stretches Hf–O"}, {"frequency_cm-1": 794, "symmetry": "B3g", "allowed_in": "Raman", "gruneisen_parameter": 0.99, "slope_cm-1_per_GPa": 4.6, "kinetic_energy_and_motion": "O 100%; stretches Hf–O"}], "bulk_modulus_GPa": 170, "percent_change_of_axes_for_1_percent_of_volume": {"a": 0.29, "b": 0.35, "c": 0.36}}, "ground_state": {"method": "r²SCAN", "program": "dft", "energy_above_hull_meV_per_atom": 0, "magnetic_order": "none"}, "notes_on_the_results": {"notes": ["A separate calculation of its harmonic spectrum, by frozen waves, found no imaginary mode at its own wavevectors."]}, "run_times": {"this_property": ["r²SCAN relaxation in a fixed cell, 6 runs (20 atoms, 150 k-points): from 12 s (2 steps) to 20 s (3 steps) on 16 vCPUs (AMD EPYC), summing to 92 s.", "r²SCAN DFPT Γ-point phonons with their ground state, 3 runs (20 atoms, 36 k-points): 53 to 82 s each on 16 vCPUs (Intel Xeon), summing to 3.2 min.", "Together these used 76 vCPU-minutes."]}}